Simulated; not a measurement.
{"formula": "Ag3O", "space_group": "P-31m", "property": "optical response and colour of a metal", "method": {"name": "r²SCAN", "program": "dft", "known_error": "In our tests on 21 metals, its reflectance near 633 nm missed the measured one by 4 percentage points in the median, but by 19 to 28 in copper, TiN and AuAl₂, and in an earlier test by 38 in VN."}, "notes": ["The spectrum is that of independent particles, without local fields or spin–orbit coupling. The free electrons' damping isn't calculated, but taken as 0.1 eV. The transitions between bands are smeared by 0.1 eV, and their lifetimes, which would smooth peaks and dips, are left out.", "A reflectance is a flat surface's at normal incidence, and the colour is that of its mirror reflection in daylight. They and ε are means over polarisations. The film is free-standing and has that mean ε, and the sunlight is AM1.5G. The sphere is far smaller than the wavelength, and a value for a range is a mean over photon energy. The dip is the lowest clear local minimum from 390 to 750 nm, and its place is only rough.", "r²SCAN puts the filled d bands of Ag too high, so any transitions from them begin too low, in a true metal by some tenths of an eV.", "The lowest plasmon is taken as the first energy at which ε₁ rises through zero with an ε₂ under 2, or under 5 if that zero is sharp.", "The remaining notes are on the crystal's structure and ground state.", "r²SCAN puts Cu's and Ag's filled d levels too high, so such a compound's gap is typically 0.6 to 1.1 eV too narrow, and can close."], "structure": {"cell": {"a": 5.321, "c": 4.973}, "sites": [["Ag", "6k", 0.3113, 0, 0.2795], ["O", "2c", "1/3", "2/3", 0]], "relaxed_in": "r²SCAN", "starting_structure": "a measured one from the Crystallography Open Database"}, "values": {"unscreened_plasma_energy_of_free_electrons_eV": 1.76, "least_unscreened_plasma_energy_over_polarisations_eV": 1.6, "polarisation_of_plasmon_and_onset": "along c", "lowest_plasmon_eV": null, "interband_onset_eV": 0.34, "reflectance_percent": {"450 nm": 43, "550 nm": 39, "633 nm": 39, "650 nm": 39}, "permittivity_at_633_nm": {"ε1": 8.1, "ε2": 11}, "dip_in_reflectance": {"wavelength_nm": 580, "reflectance_percent": 38}, "interband_ε2": {"0.5 eV": 3.3, "0.75 eV": 4.3, "1 eV": 8.7, "1.25 eV": 12, "1.5 eV": 13, "2 eV": 11, "3 eV": 10, "5 eV": 4.8}, "colour_CIELAB": {"L*": 69, "a*": 0, "b*": -4, "C*": 4}, "sunlight_absorbed_by_an_opaque_piece_percent": 60, "daylight_through_a_10_nm_film_percent": 35, "width_of_hyperbolic_range_eV": 0.0, "absorption_of_a_small_sphere_in_water_um2_per_um3": {"400 to 700 nm": 15, "700 to 1350 nm": 4.5}, "mean_interband_ε2_from_800_to_2500_nm": 8.6}, "ground_state": {"method": "r²SCAN", "program": "dft", "energy_above_hull_meV_per_atom": 0, "magnetic_order": "none"}, "notes_on_the_results": {"notes": ["The free electrons' plasma energy is 1.76 eV (1.6 across c and 2.0 along c). The plasmon is given for light polarised along c, where the crystal conducts best. That polarisation's ε₁ first rises through zero at 0.47 eV, but with an ε₂ of 8.0 that is too damped to count as a plasmon. That polarisation has no plasmon up to 23 eV.", "Up to 8 eV, the mean ε₂ of the transitions between bands has local peaks of 13 at 1.4 eV, 13 at 2.6 eV and 9.6 at 3.6 eV. For light polarised along c, the ε₂ of the transitions between bands first reaches 1 at 0.34 eV.", "At 633 nm, depending on the polarisation, it reflects 40% across c and 36% along c, a contrast of 3 points by the unrounded values.", "The absorption of a small sphere of it in water has no strong, clear peak between 0.5 and 5 eV, but rises to 69 μm² per μm³ by 5 eV. The sphere's plasmon needs ε₁ near −3.5 and a small ε₂.", "From 4.42 eV to 5.00 eV, ε₁ is negative for one polarisation and positive for another, and that is the widest of several such stretches. But to count as hyperbolic it has to be larger in size than ε₂ in both, and no such range is 0.05 eV wide. Within that stretch it comes nearest at 4.68 eV, where ε is −0.85 + 5.2i across c and 1.0 + 6.2i along c."]}, "run_times": {"this_property": ["r²SCAN single point with independent-particle optics (8 atoms, 576 k-points, 38 empty bands): 17 min on 4 vCPUs (AMD EPYC)."]}}